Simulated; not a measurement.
{"title": "On β-PbF₂(111), one Pb atom takes 2 C₂H₅ in exchange for the surface's halide", "sort": "ligand exchange", "process": "A model of a step in thermal atomic layer etching. Materials and reagents are varied systematically, so this pair needn't be a known or workable etch.", "surface": "β-PbF₂(111). The reacting atom is one of the top Pb atoms, chosen for its low coordination. It starts with 7 F as neighbours, of which no F is terminal.", "notation": "Each energy is that of its equation's right side less the left, so it's negative where energy is released. What isn't in square brackets is a gas.", "series": [{"series": "On fluorides and fluorinated surfaces, a metal atom takes 2 C₂H₅ in exchange for the surface's halide", "what_changes": "the surface", "here": "β-PbF₂(111)"}, {"series": "On the (111) face of a fluorite difluoride, a metal atom takes 2 C₂H₅ in exchange for the surface's halide", "what_changes": "the compound", "here": "PbF₂"}, {"series": "On β-PbF₂(111), one Pb atom takes 2 of an anionic ligand in exchange for the surface's halide", "what_changes": "the ligand", "here": "C₂H₅"}, {"series": "On β-PbF₂(111), one Pb atom takes one C₂H₅ after another", "what_changes": "their number", "here": 2}, {"series": "On fluorides and fluorinated surfaces, a metal atom takes as many C₂H₅ as its valence", "what_changes": "the surface", "here": "β-PbF₂(111)"}], "method": {"slab": "The slab was cut from the crystal, at r²SCAN+rVV10's lattice, as a stoichiometric and nonpolar one whose ending the learned potential PET-MAD chose. Both its sides were relaxed in r²SCAN+rVV10 before its lowest atoms were held. For this record DFT relaxed all but the 18 held atoms of the slab's 81 (Pb₂₇F₅₄), in a periodic cell of 12.50 by 12.50 Å at 60° (1.35 nm²) that is 27.5 Å high.", "dft": "Plane-wave PAW DFT in our DFT code, with a cutoff of 570 eV (around which the plane waves fade out), the Γ point alone, Gaussian smearing of 0.02 eV and a dipole correction. Each gas is one molecule in a box, at the same cutoff. Structures were converged on r²SCAN+rVV10's own forces, to 0.03 eV/Å unless a doubt says otherwise, by our optimiser, in which a learned potential only chooses the next point. Each energy is then a single point with a search for lower electronic states, magnetic ones included. The values in HSE06-D3(BJ), rev-vdW-DF2, RPBE and ωB97M-V are such single points on r²SCAN+rVV10's structures, and not those methods' own minima or saddles. RPBE has no dispersion term, so can put a state that dispersion binds, as it does a large adsorbed molecule, far too high.", "search": "Each changed surface was searched with the potential PET-MAD-S 1.6, learned from r²SCAN without spin, with D3(BJ) added, in 144 to 528 relaxations from random starts, short hot dynamics, ligands placed anew and hops of anions. Only forms in which every ligand is whole and bonded to the reacting atom, and no other metal atom has moved by over 1.6 Å, were counted. Those counts include a deeper search, from new starts and with more moves of anions, for the surface with 2 C₂H₅ on its Pb atom and 2 F fewer and the surface without its Pb atom and 2 F. The vacancy was also searched without the limit on moves, which gained 0.1 eV at most. Molecules' shapes and spins were searched with the learned potential OrbMol-v2. DFT relaxed the lowest one or few of each, and its own lowest is given. A lower form may exist.", "crystal": "The bulk crystal is PbF₂ in the space group Fm-3m, relaxed in r²SCAN+rVV10, with a 6×6×6 mesh of k-points."}, "known_errors": ["This sort missed our check against the temperatures at which chlorosilanes and TiCl₄ begin to etch fluoride powders, which tests only an order. Over 17 cases, the energy of an atom's whole removal from one flat face in r²SCAN+rVV10 put 28 of 38 like pairs (74%) in the measured order, where the mark was 75% and chance gives 50%. Those cases rest on seven slabs, and no other ligand or sort of surface was tested.", "A search with twice the effort and another seed led DFT to a form of one of the changed surfaces over 0.1 eV lower in 11 of 46 repeated cases (by up to 1.33 eV). Those repeats were made without any deeper search. On halides, slabs with 1.5 to 2.1 times the atoms changed 12 cases' energies by 0.076 eV on average (2.1% of their mean size), and by at most 0.22. VASP, on the same structures and where it found the same total moments, changed 26 cases' energies by 0.035 eV on average (1.3% of their mean size), and by at most 0.18. A finer k-mesh changed 24 cases' energies by 0.007 eV on average (0.2% of their mean size), and by at most 0.08.", "With two or more ligands on the atom, one search alone can miss a far lower form. ", "Molecules and crystals passed our check of the changes between like cases, against measured or tabulated enthalpies, which include the vibrations that these energies lack. r²SCAN+rVV10's mean errors, with their shares of the enthalpies' mean size, were 0.17 eV (5%) for 19 sublimations of halides, 0.10 eV (9%) for 13 gaseous dimers and adducts, 0.31 eV (33%) for 9 gas reactions that each exchange two to four F for Cl (half of it from InF₃ alone) and 0.33 eV (35%) for 4 reactions that form gaseous acetylacetonates. In the first two groups its values mostly lie above the enthalpies. On r²SCAN+rVV10's structures the four shares were 4, 8, 50 and 52% in HSE06-D3(BJ); 11, 10, 39 and 46% in rev-vdW-DF2; 43, 42, 41 and 53% in RPBE; 4, 5, 35 and 24% in ωB97M-V.", "Energies are electronic ones, extrapolated to no smearing, with no zero-point, thermal or entropy terms and no spin–orbit coupling. They hold for this slab and coverage, and the slab's size wasn't varied for this case.", "These are differences between minima. No barrier was calculated, nor any decomposition of the ligands, and each gas is the one written molecule, though some would condense or form larger ones."], "doubts": ["Some of these results are doubtful; see the notes after them."], "values": [{"quantity": "energy to take up the last ligand from its acid", "definition": "[the surface with 1 C₂H₅ on its Pb atom and 1 F fewer] + C₂H₆ → [the surface with 2 C₂H₅ on its Pb atom and 2 F fewer] + HF", "eV": {"r²SCAN+rVV10": 2.51, "HSE06-D3(BJ)": 1.96, "rev-vdW-DF2": 2.04, "RPBE": 1.8, "ωB97M-V": 2.43}, "agreement": "The 4 methods with dispersion agree on the sign, and span 0.55 eV, or 22% of r²SCAN+rVV10's value. RPBE, without dispersion, has the same sign as r²SCAN+rVV10."}, {"quantity": "energy for the atom to leave with its ligands", "definition": "[the surface with 2 C₂H₅ on its Pb atom and 2 F fewer] → [the surface without its Pb atom and 2 F] + Pb(C₂H₅)₂", "eV": {"r²SCAN+rVV10": 1.3, "HSE06-D3(BJ)": 1.56, "rev-vdW-DF2": 1.35, "RPBE": 0.18, "ωB97M-V": 1.24}, "agreement": "The 4 methods with dispersion agree on the sign, and span 0.32 eV, or 25% of r²SCAN+rVV10's value. RPBE, without dispersion, has the same sign as r²SCAN+rVV10."}, {"quantity": "energy for the atom to leave as its plain halide", "definition": "[the starting surface] → [the surface without its Pb atom and 2 F] + PbF₂", "eV": {"r²SCAN+rVV10": 2.88, "HSE06-D3(BJ)": 3.24, "rev-vdW-DF2": 3.33, "RPBE": 2.96, "ωB97M-V": 2.92}, "agreement": "The 4 methods with dispersion agree on the sign, and span 0.45 eV, or 16% of r²SCAN+rVV10's value. RPBE, without dispersion, has the same sign as r²SCAN+rVV10."}, {"quantity": "energy of the whole removal from this site", "definition": "[the starting surface] + 2 C₂H₆ → [the surface without its Pb atom and 2 F] + Pb(C₂H₅)₂ + 2 HF", "eV": {"r²SCAN+rVV10": 6.05, "HSE06-D3(BJ)": 6.1, "rev-vdW-DF2": 6.46, "RPBE": 6.23, "ωB97M-V": 5.93}, "agreement": "The 4 methods with dispersion agree on the sign, and span 0.53 eV, or 9% of r²SCAN+rVV10's value. RPBE, without dispersion, has the same sign as r²SCAN+rVV10."}, {"quantity": "energy of the whole removal from the bulk crystal", "definition": "[one Pb atom's share of the bulk crystal] + 2 C₂H₆ → Pb(C₂H₅)₂ + 2 HF", "eV": {"r²SCAN+rVV10": 5.78, "HSE06-D3(BJ)": 5.36, "rev-vdW-DF2": 5.43, "RPBE": 4.7, "ωB97M-V": 5.56}, "agreement": "The 4 methods with dispersion agree on the sign, and span 0.42 eV, or 7% of r²SCAN+rVV10's value. RPBE, without dispersion, has the same sign as r²SCAN+rVV10."}, {"quantity": "energy to take up the last ligand from another reagent", "definition": "[the surface with 1 C₂H₅ on its Pb atom and 1 F fewer] + Zn(C₂H₅)₂ → [the surface with 2 C₂H₅ on its Pb atom and 2 F fewer] + ZnF(C₂H₅)", "eV": {"r²SCAN+rVV10": 1.19, "HSE06-D3(BJ)": 0.74, "rev-vdW-DF2": 0.78, "RPBE": 0.51, "ωB97M-V": 1.17}, "agreement": "The 4 methods with dispersion agree on the sign, and span 0.45 eV, or 38% of r²SCAN+rVV10's value. RPBE, without dispersion, has the same sign as r²SCAN+rVV10."}, {"quantity": "energy of the whole removal from this site by that reagent", "definition": "[the starting surface] + 2 Zn(C₂H₅)₂ → [the surface without its Pb atom and 2 F] + Pb(C₂H₅)₂ + 2 ZnF(C₂H₅)", "eV": {"r²SCAN+rVV10": 3.41, "HSE06-D3(BJ)": 3.67, "rev-vdW-DF2": 3.92, "RPBE": 3.67, "ωB97M-V": 3.4}, "agreement": "The 4 methods with dispersion agree on the sign, and span 0.52 eV, or 15% of r²SCAN+rVV10's value. RPBE, without dispersion, has the same sign as r²SCAN+rVV10."}], "notes": ["With 1 C₂H₅, 4 of the surface's own F have gone to new sites, and that state's energy includes this, on which the methods can differ much.", "In the search for the surface with 2 C₂H₅ on its Pb atom and 2 F fewer, the learned potential met a form 1.80 eV below its own lowest, in which a ligand broke up or bonded to another atom than a metal's, and which DFT didn't calculate. That form was passed over, so the state may be metastable.", "With 2 C₂H₅, 1 of the surface's own F has gone to a new site, and that state's energy includes this, on which the methods can differ much."], "states": {"about": "All of these are r²SCAN+rVV10's, unless a key names another method. An atom's number is its place in the cell, and a bonded neighbour is any atom within about 1.3 times the sum of the covalent radii. A slab's gap and edges are those of the whole thin slab at its k-points, surface states and underside included, so they aren't the material's own. Where a molecule has no bound empty level, its LUMO is a state of its box. The dipole is the whole cell's, and is positive where its positive end is on top. Numbers differ from state to state. Positions are those of the reacting atom, its ligands and their bonded neighbours, or of the atoms around a vacancy, with the vacuum along +z.", "each": [{"state": "the starting surface", "formula": "Pb₂₇F₅₄", "bonded_neighbours_Å": {"Pb26": "F46 2.46, F64 2.48, F66 2.49, F72 2.50, F51 2.57, F37 2.57, F59 2.57"}, "bonds_that_tie_it_to_the_surface_Å": {"Pb26": [2.46, 2.48, 2.49, 2.5, 2.57, 2.57, 2.57]}, "bader_charges_e": {"Pb26": 1.61}, "gap_eV": {"r²SCAN+rVV10": 4.77, "HSE06-D3(BJ)": 5.63}, "band_edges_from_the_vacuum_eV": {"r²SCAN+rVV10": {"highest_filled": -6.68, "lowest_empty": -1.91}, "HSE06-D3(BJ)": {"highest_filled": -7.22, "lowest_empty": -1.59}}, "dipole_e_Å": 0.02, "positions_Å": "Pb26 4.16 7.22 13.39; F37 2.08 8.42 12.50; F46 4.16 7.21 10.93; F51 6.25 8.42 12.49; F59 4.17 4.81 12.49; F64 4.16 9.62 14.04; F66 2.08 6.01 14.03; F72 6.25 6.01 14.04"}, {"state": "the surface with 1 C₂H₅ on its Pb atom and 1 F fewer", "formula": "Pb₂₇C₂H₅F₅₃", "other_starts_relaxed_by_dft_lie_higher_by_eV": [0.27, 0.31, 0.33], "bonded_neighbours_Å": {"Pb26": "C81 2.30, F66 2.40, F64 2.42, F59 2.56, F51 2.57"}, "bonds_that_tie_it_to_the_surface_Å": {"Pb26": [2.4, 2.42, 2.56, 2.57]}, "ligands'_bonds_to_metal_atoms_Å": ["C₂H₅: C81–Pb26 2.30"], "rise_from_its_starting_place_Å": -0.48, "bader_charges_e": {"Pb26": 1.21, "C81": -0.27, "sum over the ligands": -0.36}, "gap_eV": {"r²SCAN+rVV10": 3.24, "HSE06-D3(BJ)": 3.72}, "dipole_e_Å": 0.35}, {"state": "the surface with 2 C₂H₅ on its Pb atom and 2 F fewer", "formula": "Pb₂₇C₄H₁₀F₅₂", "other_starts_relaxed_by_dft_lie_higher_by_eV": [0.08, 0.16, 0.35], "bonded_neighbours_Å": {"Pb26": "C80 2.30, C87 2.37, F63 2.46, F70 2.48, Pb20 3.26"}, "bonds_that_tie_it_to_the_surface_Å": {"Pb26": [2.46, 2.48]}, "ligands'_bonds_to_metal_atoms_Å": ["C₂H₅: C80–Pb26 2.30", "C₂H₅: C87–Pb26 2.37"], "rise_from_its_starting_place_Å": 0.1, "bader_charges_e": {"Pb26": 0.91, "C80": -0.24, "C87": -0.29, "sum over the ligands": -0.77}, "gap_eV": {"r²SCAN+rVV10": 2.84, "HSE06-D3(BJ)": 3.45}, "band_edges_from_the_vacuum_eV": {"r²SCAN+rVV10": {"highest_filled": -4.81, "lowest_empty": -1.97}, "HSE06-D3(BJ)": {"highest_filled": -5.12, "lowest_empty": -1.67}}, "dipole_e_Å": 0.07, "positions_Å": "Pb20 8.38 7.13 13.34; Pb26 5.14 7.46 13.49; F63 4.26 9.59 12.63; F70 6.46 5.62 14.51; C80 3.12 6.82 14.36; C81 3.28 5.90 15.56; H82 2.62 6.35 13.51; H83 2.59 7.74 14.61; H84 3.90 5.03 15.33; H85 2.32 5.53 15.95; H86 3.77 6.42 16.39; C87 5.72 8.57 15.51; C88 4.66 9.50 16.08; H89 5.86 7.70 16.16; H90 6.70 9.06 15.46; H91 3.70 8.99 16.19; H92 4.92 9.91 17.06; H93 4.47 10.37 15.43"}, {"state": "C₂H₆", "formula": "C₂H₆", "bonded_neighbours_Å": {"H1": "C2 1.09"}, "bader_charges_e": {"H1": -0.02, "C2": 0.06}}, {"state": "HF", "formula": "HF", "bonded_neighbours_Å": {"H1": "F2 0.92"}, "bader_charges_e": {"H1": 0.72, "F2": -0.72}}, {"state": "the surface without its Pb atom and 2 F", "formula": "Pb₂₆F₅₂", "other_starts_relaxed_by_dft_lie_higher_by_eV": [0.0, 0.25, 0.3, 0.65], "bonded_neighbours_Å": {"F50": "Pb20 2.33, Pb26 2.54, Pb12 2.54", "F45": "Pb12 2.37, Pb16 2.39, Pb5 2.52", "F58": "Pb25 2.28, Pb16 2.54, Pb19 2.54", "F63": "Pb26 2.42, Pb24 2.44", "Pb12": "F45 2.37, F35 2.44, F46 2.49, F50 2.54, F53 2.55, F48 2.58", "Pb26": "F53 2.32, F63 2.42, F42 2.43, F28 2.47, F50 2.54", "Pb16": "F45 2.39, F47 2.47, F58 2.54, F33 2.54, F48 2.55, F57 2.61", "Pb19": "F60 2.29, F57 2.37, F69 2.42, F62 2.50, F67 2.51, F58 2.54"}, "gap_eV": {"r²SCAN+rVV10": 4.49, "HSE06-D3(BJ)": 5.12}, "dipole_e_Å": 0.52, "positions_Å": "Pb12 6.17 8.35 10.04; Pb16 4.12 4.87 10.03; Pb19 6.11 3.58 13.36; Pb26 6.07 10.81 13.14; F45 4.17 7.19 10.60; F50 6.45 8.37 12.56; F58 3.92 4.55 12.54; F63 3.94 10.31 12.09"}, {"state": "Pb(C₂H₅)₂", "formula": "PbC₄H₁₀", "bonded_neighbours_Å": {"Pb1": "C9 2.31, C2 2.31"}, "bader_charges_e": {"Pb1": 0.75, "C2": -0.29, "C9": -0.29}, "homo_lumo_gap_eV": {"r²SCAN+rVV10": 2.1, "HSE06-D3(BJ)": 2.67}, "positions_Å": "Pb1 10.09 7.52 10.36; C2 7.81 7.54 10.66; C3 7.17 8.87 10.28; H4 7.40 6.72 10.05; H5 7.61 7.28 11.71; H6 7.33 9.11 9.23; H7 6.08 8.87 10.45; H8 7.57 9.70 10.87; C9 9.91 8.24 8.17; C10 8.99 7.34 7.34; H11 9.53 9.26 8.20; H12 10.91 8.28 7.75; H13 7.98 7.32 7.74; H14 8.92 7.67 6.30; H15 9.35 6.31 7.32"}, {"state": "PbF₂", "formula": "PbF₂", "bonded_neighbours_Å": {"Pb1": "F2 2.04, F3 2.04"}, "bader_charges_e": {"Pb1": 1.42, "F3": -0.71}}, {"state": "Zn(C₂H₅)₂", "formula": "ZnC₄H₁₀", "bonded_neighbours_Å": {"Zn1": "C2 1.93, C9 1.93"}, "bader_charges_e": {"Zn1": 0.78, "C9": -0.31}}, {"state": "ZnF(C₂H₅)", "formula": "ZnC₂H₅F", "bonded_neighbours_Å": {"Zn1": "F2 1.74, C3 1.90"}, "bader_charges_e": {"Zn1": 0.99, "F2": -0.72, "C3": -0.27}}]}, "notes_on_the_results": {"doubts": ["With a first anionic ligand this site rebuilds locally, which in three cases gained only 0.1 to 0.2 eV in r²SCAN+rVV10. The other methods probably differ mostly over that, and not over the exchange. The vacancy rebuilds likewise.", "In the surface with 2 C₂H₅ on its Pb atom and 2 F fewer two Pb atoms are only 3.26 Å apart, against 4.13 at the start, so they may have bonded.", "Against the bulk crystal the vacancy costs 0.27 eV in r²SCAN+rVV10 but 0.74 in HSE06-D3(BJ), so its form may be peculiar to the former."]}, "run_times": ["r²SCAN+rVV10 relaxation in our DFT code, with the learned potential PET-MAD choosing the steps, 18 runs (78 to 93 atoms): 27 to 354 s each on 16 vCPUs (AMD EPYC, Intel Xeon).", "r²SCAN+rVV10 single point in our DFT code, with a search for lower electronic states, 18 runs (78 to 93 atoms): 44 to 176 s each on 16 vCPUs (AMD EPYC, Intel Xeon, Intel Xeon 6975P-C).", "search for low forms with the learned potential PET-MAD and D3(BJ), 7 runs (78 to 93 atoms): 880 to 4,477 s each on 16 vCPUs (AMD EPYC, Intel Xeon).", "search for low forms with the learned potential PET-MAD and D3(BJ) (81 atoms): 1,565 s on 32 vCPUs (AMD EPYC).", "rev-vdW-DF2 single point in our DFT code, with a search for lower electronic states, 5 runs (78 to 93 atoms): 28 to 63 s each on 16 vCPUs (AMD EPYC, Intel Xeon).", "RPBE single point in our DFT code, with a search for lower electronic states, 5 runs (78 to 93 atoms): 20 to 96 s each on 16 vCPUs (AMD EPYC, Intel Xeon).", "HSE06-D3(BJ) single point in our DFT code, with a search for lower electronic states (81 atoms): 15 s on one H200.", "ωB97M-V single point in our DFT code, with a search for lower electronic states (81 atoms): 24 s on one H200.", "HSE06-D3(BJ) single point in our DFT code, with a search for lower electronic states, 2 runs (87 to 93 atoms): 14 to 19 s each on one H100.", "ωB97M-V single point in our DFT code, with a search for lower electronic states, 2 runs (87 to 93 atoms): 32 to 35 s each on one H100.", "search for a molecule's low forms with the learned potential OrbMol-v2, 6 runs (2 to 15 atoms): 11 to 64 s each on 8 vCPUs (AMD EPYC, Intel Xeon).", "r²SCAN+rVV10 relaxation of a molecule in our DFT code, with the learned potential OrbMol-v2 choosing the steps, 6 runs (2 to 15 atoms): 12 to 66 s each on 16 vCPUs (AMD EPYC, Intel Xeon).", "r²SCAN+rVV10 single point of a molecule in our DFT code, with a search for lower electronic states, 6 runs (2 to 15 atoms): 32 to 201 s each on 8 vCPUs (AMD EPYC, Intel Xeon).", "rev-vdW-DF2 single point of a molecule in our DFT code, with a search for lower electronic states, 6 runs (2 to 15 atoms): 18 to 81 s each on 8 vCPUs (AMD EPYC, Intel Xeon).", "RPBE single point of a molecule in our DFT code, with a search for lower electronic states, 6 runs (2 to 15 atoms): 9 to 40 s each on 8 vCPUs (AMD EPYC, Intel Xeon).", "HSE06-D3(BJ) single point of a molecule in our DFT code, with a search for lower electronic states, 3 runs (2 to 8 atoms): 19 to 27 s each on 8 vCPUs (AMD EPYC).", "ωB97M-V single point of a molecule in our DFT code, with a search for lower electronic states, 3 runs (2 to 8 atoms): 59 to 66 s each on 8 vCPUs (AMD EPYC).", "HSE06-D3(BJ) single point in our DFT code, with a search for lower electronic states, 2 runs (78 atoms): 215 to 240 s each on 16 vCPUs (AMD EPYC, Intel Xeon).", "ωB97M-V single point in our DFT code, with a search for lower electronic states, 2 runs (78 atoms): 527 to 696 s each on 16 vCPUs (AMD EPYC).", "HSE06-D3(BJ) single point of a molecule in our DFT code, with a search for lower electronic states (15 atoms): 10 s on one H100.", "ωB97M-V single point of a molecule in our DFT code, with a search for lower electronic states (15 atoms): 16 s on one H100.", "HSE06-D3(BJ) single point of a molecule in our DFT code, with a search for lower electronic states, 2 runs (9 to 15 atoms): 10 to 13 s each on one H200.", "ωB97M-V single point of a molecule in our DFT code, with a search for lower electronic states, 2 runs (9 to 15 atoms): 15 to 20 s each on one H200.", "r²SCAN+rVV10 single point of the bulk crystal in our DFT code, with a search for lower electronic states (3 atoms): 4 s on 16 vCPUs (AMD EPYC).", "rev-vdW-DF2 single point of the bulk crystal in our DFT code, with a search for lower electronic states (3 atoms): 3 s on 16 vCPUs (AMD EPYC).", "RPBE single point of the bulk crystal in our DFT code, with a search for lower electronic states (3 atoms): 3 s on 16 vCPUs (AMD EPYC).", "HSE06-D3(BJ) single point of the bulk crystal in our DFT code, with a search for lower electronic states (3 atoms): 36 s on 16 vCPUs (AMD EPYC).", "ωB97M-V single point of the bulk crystal in our DFT code, with a search for lower electronic states (3 atoms): 15 s on one H200."]}